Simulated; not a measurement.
{"formula": "TlIO4", "space_group": "I4_1/a", "property": "refractive index and optical absorption", "method": {"name": "r²SCAN by independent particles, moved to HSE06's gap, without excitons, local fields, phonons or spin–orbit coupling", "program": "dft", "known_error": "In our tests on 54 crystals with direct gaps over 1.2 eV, it missed the refractive index measured below the gap by 3% on average, while Abbe numbers were about a quarter too high, and absorption near the edge was often only half the measured."}, "notes": ["If p, d or f levels of Tl and I form a band edge, spin–orbit coupling mixes them, which can brighten a weak or forbidden transition, though not one that parity forbids.", "The onsets share the error of HSE06's gap. In our tests on 150 semiconductors to which it gave 1 to 4 eV, HSE06 missed the measured gap by 0.3 eV on average, and was up to about 1 eV too narrow in ionic ones.", "In our tests on five halides of Tl or Pb, HSE06's gap with the coupling was 0.4 to 1.0 eV narrower than the measured one.", "Coordinates of k are in the reciprocal axes of the conventional cell.", "The remaining notes are on the crystal's structure and ground state.", "The gap in r²SCAN is typically 20 to 30% too narrow, by our tests."], "values": {"refractive_index_at_long_wavelengths": 2.0, "electronic_permittivity": 4.0, "refractive_index_at_589_nm": 2.1, "refractive_index_at_589_nm_by_polarisation": {"across c": 2.09, "along c": 2.11}, "birefringence_at_long_wavelengths": 0.013, "birefringence_at_589_nm": 0.025, "abbe_number": 12, "onset_of_direct_absorption_at_1_per_μm_eV": 3.34, "onset_above_band_gap_eV": 0.16, "onset_of_direct_absorption_at_10_per_μm_eV": 3.47, "direct_absorption_at_589_nm_per_μm": 0, "efficiency_of_an_ideal_solar_cell_0.5_μm_thick_by_direct_absorption_percent": 1.9}, "structure": {"origin_choice": 2, "cell": {"a": 5.906, "c": 12.682}, "sites": [["Tl", "4a", 0, 0.25, 0.125], ["I", "4b", 0, 0.25, 0.625], ["O", "16f", 0.1291, 0.0372, 0.7043]], "relaxed_in": "r²SCAN", "starting_structure": "a calculated one from the Materials Project"}, "ground_state": {"method": "r²SCAN", "program": "dft", "energy_above_hull_meV_per_atom": 140, "magnetic_order": "none"}, "notes_on_the_results": {"notes": ["Every transition is moved up by 0.85 eV, which makes the least direct gap 3.34 eV, as in HSE06. The band gap in HSE06 is 3.18 eV, and without phonons nothing is absorbed between the two.", "The transition across r²SCAN's least direct gap, at a point near k = (0.53, 0.07, 0), is weak: its Kane energy 2|p|²/m is 0.60 eV, as a mean over polarisations (0.00 across c and 1.8 along c). The first transition at that point whose mean Kane energy is 1 eV or more lies 0.14 eV higher.", "The polarisations' onsets lie close together: their spread, from where one reaches 1 per μm to where all do, is 0.06 eV.", "Up to 10 eV, the mean ε₂, smoothed, has peaks of 4.7 at 3.9 eV, 2.6 at 5.1 eV, 3.3 at 6.8 eV and 5.9 at 9.4 eV.", "Sunlight (AM1.5G) offers 1.1 mA/cm² above the band gap of 3.18 eV, of which a film 500 nm thick on a mirror, with no reflection at its front, absorbs 0.7 by direct transitions. With only the radiative loss of a perfect absorber with that gap, a film's efficiency would be 1.9%."]}, "run_times": {"this_property": ["HSE06 single point with band energies (12 atoms, 4×4×4 k-mesh, bands at 3 k-points): 21 s on 16 vCPUs (AMD EPYC).", "r²SCAN single point with independent-particle optics, 2 runs (12 atoms, 75 k-points): 10 s (1 k-point for the optics, 20 empty bands) and 1.8 min (44 empty bands) on 4 vCPUs (AMD EPYC).", "Together these used 13 vCPU-minutes."]}}